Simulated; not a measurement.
{"formula": "MgIn2O4", "space_group": "Fd-3m", "property": "quasiparticle band gap", "method": {"name": "G₀W₀ from r²SCAN, without phonons or spin–orbit coupling, but for the values that name the coupling", "program": "dft", "known_error": "In our tests on 25 oxides such as SnO₂, CaO and LaAlO₃, G₀W₀ from r²SCAN missed 12 measured band gaps by 0.4 eV on average, either way, and lay 0.3 above 13 edges of absorption."}, "notes": ["For the gap with spin–orbit coupling, each band edge is moved as the coupling moves it in r²SCAN.", "Excitons absorb light below this gap: by some tens of meV in a covalent semiconductor, by up to several tenths of an eV in an oxide, and by 1 to 4 eV where molecular ions or separate groups, such as NO₂⁻ or VO₄³⁻, hold them.", "The DFT code gives the quasiparticle levels, and our own scripts extrapolate them in plane waves and k-points and interpolate them onto a denser mesh of k-points."], "caution": "Some of these results are doubtful; see the notes after them.", "structure": {"origin_choice": 2, "cell": {"a": 8.944}, "sites": [["Mg", "8a", 0.125, 0.125, 0.125], ["In", "16d", 0.5, 0.5, 0.5], ["O", "32e", 0.2561, 0.2561, 0.2561]], "relaxed_in": "r²SCAN", "starting_structure": "a calculated one from the Alexandria database"}, "values": {"band_gap_eV": 4.13, "gap_type": "direct, or nearly so", "valence_top_at": "Γ", "conduction_bottom_at": "Γ", "least_direct_gap_eV": 4.13, "numerical_error_eV": 0.08, "quasiparticle_weight_at_valence_top": 0.77, "quasiparticle_weight_at_conduction_bottom": 0.84, "gap_between_the_same_states_in_r²SCAN_eV": 2.6, "gap_between_the_same_states_with_bare_exchange_eV": 11.2, "band_gap_with_spin_orbit_eV": 4.13, "least_direct_gap_with_spin_orbit_eV": 4.13}, "ground_state": {"method": "r²SCAN", "program": "dft", "energy_above_hull_meV_per_atom": 39, "band_gap_eV": 2.6, "magnetic_order": "none"}, "notes_on_the_results": {"notes": ["Other k-points, in another valley or along a flat band, lie so near an edge in energy that whether the gap is direct is too close to tell. Taken at face value, the valence band is 0.06 eV lower at L than at Γ.", "On 27 k-points, with the screening and the empty bands cut off at 100 eV, G₀W₀'s gap is an unconverged 3.66 eV. Extrapolating the mesh, from 16 and 27 points, changes that by −0.01 eV. Extrapolating the basis, by runs with harder PAW files and cutoffs of up to 260 eV on a coarser mesh, and by a remainder that is fitted to higher cutoffs in small cells, changes it by +0.47 eV. The numerical error is about ±0.08 eV, mostly from the basis.", "Spin–orbit coupling changes r²SCAN's gap by under 0.02 eV.", "The remaining notes are on the crystal's structure and ground state.", "Another structure of this formula, one from the Materials Project in space group Imma, lies 6 meV per atom below the crystal."]}, "run_times": {"this_property": ["G₀W₀@r²SCAN quasiparticle energies with their ground state, 6 runs (14 atoms): from 6 s (4 k-points, 466 bands, 100 eV screening cutoff) to 63 s (4 k-points, 1,779 bands, 260 eV screening cutoff) on 4 vCPUs (Intel Xeon), summing to 2.2 min.", "r²SCAN single point with band energies (14 atoms, 4×4×4 k-mesh, bands at 4 k-points): 5 s on 4 vCPUs (Intel Xeon).", "r²SCAN+SOC single point with band energies (14 atoms, 4×4×4 k-mesh, with a search for the band edges over many further k-points): 4 s on 16 vCPUs (AMD EPYC).", "Together these used 10 vCPU-minutes."]}}